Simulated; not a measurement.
{"formula": "NaTl", "space_group": "Cmcm", "property": "electric field gradients and quadrupole couplings", "method": {"name": "r²SCAN", "program": "dft", "known_error": "In our tests on 74 crystals, 83 quadrupole couplings of various elements lay typically 10% from the measured ones, and within 25% four times in five, though small ones can be far off."}, "notes": ["The gradients are for atoms at rest. Vzz is the tensor's principal value of largest size. A coupling is the size of eQVzz/h, for the isotope's tabulated quadrupole moment Q (Stone, IAEA, INDC(NDS)-0833, 2021). A site's number counts its element's sites in the structure's order.", "Spin–orbit coupling is left out, which can move the gradients at and beside Tl. In our tests it moved some heavy elements' by next to nothing, and Bi's in Bi₂Se₃ by over half.", "We haven't compared a gradient at Tl1 and Tl2 with measurement, so the known error doesn't cover it."], "caution": "Some of these results are doubtful; see the notes after them.", "structure": {"cell": {"a": 9.733, "b": 7.935, "c": 6.097}, "sites": [["Na", "8g", 0.1877, 0.3267, 0.25], ["Tl", "4a", 0, 0, 0], ["Tl", "4c", 0, 0.65, 0.25]], "relaxed_in": "r²SCAN", "starting_structure": "a calculated one from the Materials Project"}, "values": {"sites": {"Na": {"Vzz_1e21_V_per_m2": -0.33, "asymmetry": 0.81, "Vzz_axis": "towards a neighbouring Tl", "isotope": "23Na", "quadrupole_coupling_size_MHz": 0.834, "highest_NQR_line_MHz": 0.46}, "Tl1": {"Vzz_1e21_V_per_m2": 19.6, "asymmetry": 0.61}, "Tl2": {"Vzz_1e21_V_per_m2": -5.95, "asymmetry": 0.8}}}, "ground_state": {"method": "r²SCAN", "program": "dft", "energy_above_hull_meV_per_atom": 48, "magnetic_order": "none"}, "notes_on_the_results": {"notes": ["At Tl1 and Tl2, a coarser mesh of k-points may change the gradient by up to a quarter, or by 0.04 × 10²¹ V/m² where it is small.", "Where the asymmetry is near 1, Vzz's sign and axis say little.", "The remaining notes are on the crystal's structure and ground state.", "The crystal lies 48 meV per atom above another structure of this formula, a measured one (COD 1522845) in space group Fd-3m."]}, "run_times": {"this_property": ["r²SCAN single point with electric field gradients, 2 runs (8 atoms): 11 s (800 k-points) and 22 s (1,694 k-points) on 16 vCPUs (AMD EPYC)."]}}